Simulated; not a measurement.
{"formula": "BiMnSe2Br", "space_group": "C2/m", "property": "relaxed structure and formation energy", "method": {"name": "r²SCAN+rVV10", "program": "dft"}, "notes": ["A learned potential took the relaxation's first steps, and DFT finished it. No distortion of lower symmetry was looked for, except any that an order of spins or orbitals brings, so the crystal may be unstable against one.", "The values with spin–orbit coupling rest on a further run, with no atom moved and the spins started along c. All the others leave it out. In our tests on four compounds of Pb, formation energies lay 0.12 eV per atom below measured enthalpies on average without the coupling, and 0.03 below with it.", "The hull is built from a list of measured and predicted phases of these elements, in the same method. Most of those were relaxed by a learned potential and then loosely by DFT, which in a few left the potential's cell as it was.", "In our tests the cohesive energies of 22 transition metals missed by 0.4 eV per atom on average, and a compound carries its elements' errors in proportion.", "Without spin–orbit coupling, which lowers free atoms of Tl, Pb, Bi and Po, the cohesive energy is too high.", "A label such as Mn1 counts that element's sites, in the structure's order.", "Its gap is called direct or indirect in the zone of the magnetic cell, which is twice as large as the crystal's primitive cell and folds its bands.", "Without spin–orbit coupling, the gap in r²SCAN+rVV10 of a compound of Pb, Bi or Po can be far wider than the real one, as it is in PbTe and Bi₂Te₃.", "With spin–orbit coupling a gap in r²SCAN+rVV10 is usually too narrow, so it needn't be nearer the real one than the gap without.", "r²SCAN+rVV10 can choose the wrong magnetic order, or give one to a crystal that really has none."], "caution": "Some of these results are doubtful; see the notes after them.", "structure": {"cell": {"a": 12.978, "b": 4.021, "c": 9.817, "beta": 89.69}, "sites": [["Bi", "4i", 0.2816, 0, 0.2007], ["Mn", "2a", 0, 0, 0], ["Mn", "2c", 0, 0, 0.5], ["Se", "4i", 0.0715, 0, 0.7511], ["Se", "4i", 0.3641, 0, 0.944], ["Br", "4i", 0.3674, 0, 0.5654]], "relaxed_in": "r²SCAN+rVV10", "before_relaxation": {"source": "a calculated one, made by putting other elements into a structure from the Materials Project or the Crystallography Open Database and relaxing it with the learned potential PET-OMat", "space_group": "C2/m", "cell": {"a": 13.283, "b": 4.058, "c": 9.986, "beta": 91.18}, "sites": [["Bi", "4i", 0.2862, 0, 0.1984], ["Mn", "2a", 0, 0, 0], ["Mn", "2c", 0, 0, 0.5], ["Se", "4i", 0.0679, 0, 0.7547], ["Se", "4i", 0.3644, 0, 0.9451], ["Br", "4i", 0.3709, 0, 0.5587]]}}, "values": {"formation_energy_eV_per_atom": -0.781, "energy_above_hull_meV_per_atom": 0, "cohesive_energy_eV_per_atom": 3.36, "band_gap_eV": 1.4, "gap_is_direct": false, "least_direct_gap_eV": 1.51, "density_g_per_cm3": 6.5, "volume_Å3_per_atom": 25.62, "magnetic_order": "antiferromagnetic", "kind_of_order_is_decided_in_this_method": true, "net_moment_μB_per_formula_unit": 0.0, "formation_energy_with_spin_orbit_eV_per_atom": -0.73, "band_gap_with_spin_orbit_eV": 0.89, "dimensions_of_bonding": 3, "is_polar": false, "nearest_neighbours_Å": {"Mn–Se": 2.61, "Mn–Br": 2.72, "Bi–Se": 2.73}, "neighbours": {"Bi": "5 Se (1 at 2.73, 2 at 2.81 and 2 at 3.11 Å)", "Mn1": "6 Se (2 at 2.61 and 4 at 2.73 Å) [MnSe₆ octahedron, angles 85 to 95°]", "Mn2": "2 Se at 2.64 Å and 4 Br at 2.72 Å [MnSe₂Br₄ octahedron, angles 85 to 95°]", "Se1": "2 Mn at 2.61 and 2.64 Å and 2 Bi at 2.81 Å", "Se2": "2 Mn at 2.73 Å and 3 Bi (1 at 2.73 and 2 at 3.11 Å)", "Br": "2 Mn at 2.72 Å (95° apart)"}, "shortest_distances_of_other_pairs_Å": {"Bi–Mn": 3.99}, "lowest_mixture_of_other_formulas": [{"formula": "Bi2Se3", "space_group": "R-3m", "share_of_atoms": 0.5, "formation_energy_eV_per_atom": -0.439, "structure_is_from": "the Materials Project"}, {"formula": "MnBr2", "space_group": "P-3m1", "share_of_atoms": 0.3, "formation_energy_eV_per_atom": -1.219, "structure_is_from": "the Materials Project"}, {"formula": "MnSe", "space_group": "P6_3/mmc", "share_of_atoms": 0.2, "formation_energy_eV_per_atom": -0.93, "structure_is_from": "the Materials Project"}], "energy_above_that_mixture_meV_per_atom": -10}, "notes_on_the_results": {"notes": ["Through its 5 Se, Bi shares edges with 4 Bi and 3 Mn, and corners with 4 Mn. Through its 6 Se, Mn1 shares edges with 6 Bi and 2 Mn, and corners with 4 Bi and 2 Mn (Mn–Se–Mn 139°). Through its 2 Se and 4 Br, Mn2 shares edges with 2 Mn, and corners with 4 Bi and 2 Mn (Mn–Se–Mn 139°).", "The formation energy is relative to rhombohedral Bi, antiferromagnetic δ-Mn (lower in r²SCAN+rVV10 than its usual form), trigonal Se and solid Br₂.", "Another structure of this formula, one from our own calculations in space group Pnma, lies 1 meV per atom below the crystal, which counts as a tie, and has nearly the same volume.", "Its band edges weren't searched for again with spin–orbit coupling, so its gap with that may be too wide."], "on_the_method": {"known_error": "On compounds with a large volume per atom in our tests, it missed measured formation enthalpies by 0.06 eV per atom and volumes by 1.7% on average. Its competing phases and elements may have used any of our builds. Put on one zero, their energies agreed within 0.13 meV per atom in nine of ten, but about one magnetic run in fifty ended in another state."}}, "run_times": {"relaxation_and_ground_state": ["r²SCAN+rVV10 single point, 4 runs (10 atoms, spin-polarised): from 18 s (40 k-points, light settings) to 31 s (40 k-points) on 4 vCPUs (Intel Xeon), summing to 1.8 min.", "r²SCAN+rVV10 single point, 12 runs (spin-polarised): from 6 s (20 atoms, 24 k-points, light settings) to 34 s (20 atoms, 80 k-points) on 16 vCPUs, summing to 3.2 min.", "r²SCAN+rVV10 relaxation, 2 runs (spin-polarised): 22 s (10 atoms, 40 k-points, 8 steps) and 1.8 min (20 atoms, 80 k-points, 7 steps) on 16 vCPUs (Intel Xeon).", "r²SCAN+rVV10 single point with band energies, 4 runs (20 atoms, spin-polarised): from 14 s (12 k-points, bands at 13 k-points) to 2.8 min (80 k-points, bands at 45 k-points) on 16 vCPUs (Intel Xeon), summing to 6.0 min.", "r²SCAN+rVV10+SOC single point with band energies (20 atoms, 12 k-points, bands at 13 k-points): 54 s on 16 vCPUs (Intel Xeon).", "Together these used 3.4 vCPU-hours."]}}